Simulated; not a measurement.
{"formula": "Mg3(AsO4)2", "space_group": "P2_1/c", "property": "infrared spectrum", "method": {"name": "r²SCAN, from the harmonic vibrations at Γ and the Born charges", "program": "dft", "known_error": "In our tests of r²SCAN on 200 measured infrared and Raman lines of 41 crystals, half of the frequencies were within 1.6% and nine in ten within 7%, soft ones worst, but no intensity was compared with a measurement."}, "notes": ["By symmetry, the optical modes are 18Ag + 18Bg, seen in Raman spectra alone; and 20Au + 19Bu, seen in infrared spectra alone.", "Only a few kinds of bond are examined in naming a mode's motion, so it may also stretch others.", "The lines are at their harmonic, transverse frequencies. Stability away from Γ wasn't calculated. Intensities are areas, averaged over directions and for a mole of the formula as it's written. A relative one has the largest as 100, and is null where symmetry forbids the line. Brackets give the direction of the field that is absorbed. Only the main shares of the kinetic energy are given.", "The remaining notes are on the crystal's structure and ground state.", "The gap in r²SCAN is typically 20 to 30% too narrow, by our tests."], "caution": "Some of these results are doubtful; see the notes after them.", "values": {"infrared_active_lines": 39, "strongest_line_cm-1": 866, "its_intensity_km_per_mol": 836, "total_intensity_km_per_mol": 6603, "highest_polar_longitudinal_frequency_cm-1": 951, "lines": [{"frequency_cm-1": 94, "symmetry": "Au (∥ b)", "relative_intensity": 0, "raman_active": false, "kinetic_energy": "O 49%, As 32%, Mg 19%"}, {"frequency_cm-1": 104, "symmetry": "Bg", "relative_intensity": null, "raman_active": true, "kinetic_energy": "O 42%, As 40%, Mg 18%", "motion": "shifts AsO₄ groups"}, {"frequency_cm-1": 113, "symmetry": "Ag", "relative_intensity": null, "raman_active": true, "kinetic_energy": "As 49%, O 37%", "motion": "shifts AsO₄ groups"}, {"frequency_cm-1": 119, "symmetry": "Ag", "relative_intensity": null, "raman_active": true, "kinetic_energy": "As 51%, O 37%", "motion": "shifts AsO₄ groups"}, {"frequency_cm-1": 134, "symmetry": "Bu (⊥ b)", "relative_intensity": 0, "raman_active": false, "kinetic_energy": "O 50%, As 25%, Mg 25%"}, {"frequency_cm-1": 135, "symmetry": "Au (∥ b)", "relative_intensity": 0, "raman_active": false, "kinetic_energy": "As 50%, O 28%, Mg 21%", "motion": "shifts AsO₄ groups"}, {"frequency_cm-1": 139, "symmetry": "Bg", "relative_intensity": null, "raman_active": true, "kinetic_energy": "As 54%, O 38%", "motion": "shifts AsO₄ groups"}, {"frequency_cm-1": 144, "symmetry": "Ag", "relative_intensity": null, "raman_active": true, "kinetic_energy": "As 48%, O 41%", "motion": "shifts AsO₄ groups"}, {"frequency_cm-1": 156, "symmetry": "Bu (⊥ b)", "relative_intensity": 0, "raman_active": false, "kinetic_energy": "O 81%, Mg 18%", "motion": "turns AsO₄ groups"}, {"frequency_cm-1": 162, "symmetry": "Bg", "relative_intensity": null, "raman_active": true, "kinetic_energy": "O 62%, As 36%"}, {"frequency_cm-1": 170, "symmetry": "Bu (⊥ b)", "relative_intensity": 1, "raman_active": false, "kinetic_energy": "O 52%, As 35%"}, {"frequency_cm-1": 175, "symmetry": "Ag", "relative_intensity": null, "raman_active": true, "kinetic_energy": "O 97%", "motion": "turns AsO₄ groups"}, {"frequency_cm-1": 185, "symmetry": "Au (∥ b)", "relative_intensity": 2, "raman_active": false, "kinetic_energy": "O 51%, Mg 25%, As 23%"}, {"frequency_cm-1": 207, "symmetry": "Bg", "relative_intensity": null, "raman_active": true, "kinetic_energy": "O 67%, As 28%"}, {"frequency_cm-1": 216, "symmetry": "Au (∥ b)", "relative_intensity": 0, "raman_active": false, "kinetic_energy": "O 68%, Mg 18%", "motion": "turns AsO₄ groups"}, {"frequency_cm-1": 225, "symmetry": "Ag", "relative_intensity": null, "raman_active": true, "kinetic_energy": "O 78%, Mg 18%", "motion": "turns AsO₄ groups"}, {"frequency_cm-1": 228, "symmetry": "Au (∥ b)", "relative_intensity": 0, "raman_active": false, "kinetic_energy": "Mg 53%, O 47%"}, {"frequency_cm-1": 232, "symmetry": "Bg", "relative_intensity": null, "raman_active": true, "kinetic_energy": "Mg 47%, O 44%"}, {"frequency_cm-1": 236, "symmetry": "Bu (⊥ b)", "relative_intensity": 3, "raman_active": false, "kinetic_energy": "Mg 65%, O 33%", "motion": "stretches Mg–O"}, {"frequency_cm-1": 258, "symmetry": "Au (∥ b)", "relative_intensity": 8, "raman_active": false, "kinetic_energy": "Mg 58%, O 31%"}, {"frequency_cm-1": 258, "symmetry": "Ag", "relative_intensity": null, "raman_active": true, "kinetic_energy": "O 57%, Mg 35%", "motion": "stretches Mg–O"}, {"frequency_cm-1": 261, "symmetry": "Bg", "relative_intensity": null, "raman_active": true, "kinetic_energy": "O 81%, Mg 15%", "motion": "turns AsO₄ groups"}, {"frequency_cm-1": 263, "symmetry": "Au (∥ b)", "relative_intensity": 0, "raman_active": false, "kinetic_energy": "Mg 51%, O 48%"}, {"frequency_cm-1": 268, "symmetry": "Bu (⊥ b)", "relative_intensity": 16, "raman_active": false, "kinetic_energy": "Mg 47%, O 42%"}, {"frequency_cm-1": 283, "symmetry": "Bu (⊥ b)", "relative_intensity": 15, "raman_active": false, "kinetic_energy": "Mg 69%, O 29%"}, {"frequency_cm-1": 289, "symmetry": "Au (∥ b)", "relative_intensity": 18, "raman_active": false, "kinetic_energy": "O 55%, Mg 44%", "motion": "stretches Mg–O"}, {"frequency_cm-1": 302, "symmetry": "Bu (⊥ b)", "relative_intensity": 34, "raman_active": false, "kinetic_energy": "O 48%, Mg 47%"}, {"frequency_cm-1": 304, "symmetry": "Bg", "relative_intensity": null, "raman_active": true, "kinetic_energy": "O 48%, Mg 40%"}, {"frequency_cm-1": 304, "symmetry": "Ag", "relative_intensity": null, "raman_active": true, "kinetic_energy": "O 63%, Mg 32%"}, {"frequency_cm-1": 316, "symmetry": "Ag", "relative_intensity": null, "raman_active": true, "kinetic_energy": "Mg 46%, O 39%"}, {"frequency_cm-1": 325, "symmetry": "Bg", "relative_intensity": null, "raman_active": true, "kinetic_energy": "O 86%", "motion": "stretches Mg–O"}, {"frequency_cm-1": 328, "symmetry": "Au (∥ b)", "relative_intensity": 1, "raman_active": false, "kinetic_energy": "Mg 56%, O 41%"}, {"frequency_cm-1": 333, "symmetry": "Bu (⊥ b)", "relative_intensity": 6, "raman_active": false, "kinetic_energy": "O 73%, Mg 25%", "motion": "stretches Mg–O"}, {"frequency_cm-1": 341, "symmetry": "Au (∥ b)", "relative_intensity": 0, "raman_active": false, "kinetic_energy": "O 77%, Mg 17%"}, {"frequency_cm-1": 350, "symmetry": "Ag", "relative_intensity": null, "raman_active": true, "kinetic_energy": "O 80%", "motion": "bends AsO₄ groups"}, {"frequency_cm-1": 355, "symmetry": "Bg", "relative_intensity": null, "raman_active": true, "kinetic_energy": "O 69%, Mg 17%", "motion": "bends AsO₄ groups"}, {"frequency_cm-1": 357, "symmetry": "Bu (⊥ b)", "relative_intensity": 78, "raman_active": false, "kinetic_energy": "O 49%, Mg 45%"}, {"frequency_cm-1": 362, "symmetry": "Au (∥ b)", "relative_intensity": 4, "raman_active": false, "kinetic_energy": "Mg 71%, O 16%", "motion": "stretches Mg–O"}, {"frequency_cm-1": 371, "symmetry": "Bu (⊥ b)", "relative_intensity": 2, "raman_active": false, "kinetic_energy": "O 56%, Mg 28%, As 17%", "motion": "bends AsO₄ groups"}, {"frequency_cm-1": 389, "symmetry": "Ag", "relative_intensity": null, "raman_active": true, "kinetic_energy": "O 77%, As 22%", "motion": "bends AsO₄ groups"}, {"frequency_cm-1": 404, "symmetry": "Au (∥ b)", "relative_intensity": 31, "raman_active": false, "kinetic_energy": "O 63%, Mg 30%", "motion": "bends AsO₄ groups"}, {"frequency_cm-1": 407, "symmetry": "Bg", "relative_intensity": null, "raman_active": true, "kinetic_energy": "O 51%, Mg 37%", "motion": "stretches Mg–O"}, {"frequency_cm-1": 410, "symmetry": "Bu (⊥ b)", "relative_intensity": 14, "raman_active": false, "kinetic_energy": "Mg 72%, As 15%", "motion": "stretches Mg–O"}, {"frequency_cm-1": 413, "symmetry": "Bu (⊥ b)", "relative_intensity": 7, "raman_active": false, "kinetic_energy": "O 47%, Mg 33%, As 19%", "motion": "bends AsO₄ groups"}, {"frequency_cm-1": 443, "symmetry": "Au (∥ b)", "relative_intensity": 8, "raman_active": false, "kinetic_energy": "O 61%, Mg 28%", "motion": "bends AsO₄ groups"}, {"frequency_cm-1": 445, "symmetry": "Bg", "relative_intensity": null, "raman_active": true, "kinetic_energy": "Mg 44%, O 39%, As 17%"}, {"frequency_cm-1": 453, "symmetry": "Ag", "relative_intensity": null, "raman_active": true, "kinetic_energy": "O 66%, Mg 30%", "motion": "stretches Mg–O"}, {"frequency_cm-1": 467, "symmetry": "Ag", "relative_intensity": null, "raman_active": true, "kinetic_energy": "Mg 68%, O 21%", "motion": "stretches Mg–O"}, {"frequency_cm-1": 468, "symmetry": "Bg", "relative_intensity": null, "raman_active": true, "kinetic_energy": "O 76%, Mg 23%", "motion": "stretches Mg–O"}, {"frequency_cm-1": 479, "symmetry": "Bu (⊥ b)", "relative_intensity": 5, "raman_active": false, "kinetic_energy": "O 63%, Mg 33%", "motion": "bends AsO₄ groups"}, {"frequency_cm-1": 487, "symmetry": "Au (∥ b)", "relative_intensity": 26, "raman_active": false, "kinetic_energy": "O 54%, Mg 31%, As 16%", "motion": "bends AsO₄ groups"}, {"frequency_cm-1": 492, "symmetry": "Ag", "relative_intensity": null, "raman_active": true, "kinetic_energy": "O 81%, As 18%", "motion": "bends AsO₄ groups"}, {"frequency_cm-1": 494, "symmetry": "Bu (⊥ b)", "relative_intensity": 66, "raman_active": false, "kinetic_energy": "O 79%", "motion": "bends AsO₄ groups"}, {"frequency_cm-1": 505, "symmetry": "Au (∥ b)", "relative_intensity": 31, "raman_active": false, "kinetic_energy": "O 66%, Mg 30%", "motion": "stretches Mg–O"}, {"frequency_cm-1": 512, "symmetry": "Ag", "relative_intensity": null, "raman_active": true, "kinetic_energy": "O 75%, Mg 18%", "motion": "bends AsO₄ groups"}, {"frequency_cm-1": 524, "symmetry": "Bg", "relative_intensity": null, "raman_active": true, "kinetic_energy": "O 81%, Mg 16%", "motion": "bends AsO₄ groups"}, {"frequency_cm-1": 532, "symmetry": "Bg", "relative_intensity": null, "raman_active": true, "kinetic_energy": "O 74%, Mg 17%", "motion": "bends AsO₄ groups"}, {"frequency_cm-1": 556, "symmetry": "Bu (⊥ b)", "relative_intensity": 40, "raman_active": false, "kinetic_energy": "O 69%, Mg 28%", "motion": "bends AsO₄ groups"}, {"frequency_cm-1": 564, "symmetry": "Au (∥ b)", "relative_intensity": 10, "raman_active": false, "kinetic_energy": "O 68%, Mg 25%", "motion": "bends AsO₄ groups"}, {"frequency_cm-1": 782, "symmetry": "Ag", "relative_intensity": null, "raman_active": true, "kinetic_energy": "O 83%, As 16%", "motion": "stretches As–O antisymmetrically"}, {"frequency_cm-1": 792, "symmetry": "Au (∥ b)", "relative_intensity": 76, "raman_active": false, "kinetic_energy": "O 84%, As 15%", "motion": "stretches As–O antisymmetrically"}, {"frequency_cm-1": 799, "symmetry": "Bu (⊥ b)", "relative_intensity": 26, "raman_active": false, "kinetic_energy": "O 82%, As 17%", "motion": "stretches As–O antisymmetrically"}, {"frequency_cm-1": 837, "symmetry": "Bg", "relative_intensity": null, "raman_active": true, "kinetic_energy": "O 85%", "motion": "stretches As–O"}, {"frequency_cm-1": 845, "symmetry": "Ag", "relative_intensity": null, "raman_active": true, "kinetic_energy": "O 86%", "motion": "stretches As–O"}, {"frequency_cm-1": 849, "symmetry": "Bu (⊥ b)", "relative_intensity": 92, "raman_active": false, "kinetic_energy": "O 85%", "motion": "stretches As–O antisymmetrically"}, {"frequency_cm-1": 849, "symmetry": "Bg", "relative_intensity": null, "raman_active": true, "kinetic_energy": "O 81%, As 18%", "motion": "stretches As–O antisymmetrically"}, {"frequency_cm-1": 849, "symmetry": "Au (∥ b)", "relative_intensity": 28, "raman_active": false, "kinetic_energy": "O 83%, As 17%", "motion": "stretches As–O antisymmetrically"}, {"frequency_cm-1": 858, "symmetry": "Au (∥ b)", "relative_intensity": 4, "raman_active": false, "kinetic_energy": "O 83%, As 16%", "motion": "stretches As–O antisymmetrically"}, {"frequency_cm-1": 866, "symmetry": "Bu (⊥ b)", "relative_intensity": 100, "raman_active": false, "kinetic_energy": "O 83%, As 15%", "motion": "stretches As–O antisymmetrically"}, {"frequency_cm-1": 878, "symmetry": "Ag", "relative_intensity": null, "raman_active": true, "kinetic_energy": "O 91%", "motion": "stretches As–O"}, {"frequency_cm-1": 883, "symmetry": "Bu (⊥ b)", "relative_intensity": 31, "raman_active": false, "kinetic_energy": "O 93%", "motion": "stretches As–O"}, {"frequency_cm-1": 892, "symmetry": "Au (∥ b)", "relative_intensity": 5, "raman_active": false, "kinetic_energy": "O 92%", "motion": "stretches As–O"}, {"frequency_cm-1": 901, "symmetry": "Bg", "relative_intensity": null, "raman_active": true, "kinetic_energy": "O 90%", "motion": "stretches As–O"}, {"frequency_cm-1": 905, "symmetry": "Ag", "relative_intensity": null, "raman_active": true, "kinetic_energy": "O 90%", "motion": "stretches As–O"}, {"frequency_cm-1": 933, "symmetry": "Bg", "relative_intensity": null, "raman_active": true, "kinetic_energy": "O 84%, As 15%", "motion": "stretches As–O antisymmetrically"}]}, "structure": {"cell": {"a": 5.313, "b": 8.326, "c": 9.012, "beta": 120.39}, "sites": [["Mg", "2a", 0, 0, 0], ["Mg", "4e", 0.0028, 0.1428, 0.6033], ["As", "4e", 0.349, 0.6961, 0.3054], ["O", "4e", 0.1727, 0.6244, 0.7413], ["O", "4e", 0.2014, 0.5654, 0.1403], ["O", "4e", 0.2652, 0.6474, 0.4573], ["O", "4e", 0.2899, 0.199, 0.115]], "relaxed_in": "r²SCAN", "starting_structure": "a calculated one from the Materials Project"}, "ground_state": {"method": "r²SCAN", "program": "dft", "energy_above_hull_meV_per_atom": 7, "magnetic_order": "none"}, "notes_on_the_results": {"notes": ["The second strongest line, at 849 cm⁻¹, is 92% as strong as the strongest, so a small error could make them change places.", "The Born charges, as means over directions and each element's atoms, are 2.10 for Mg, 3.27 for As and −1.60 for O. A line's dipole needn't follow from the mean Born charges, since their principal values run from −2.43 to −1.06 for O.", "The remaining notes are on the crystal's structure and ground state.", "The crystal lies 7 meV per atom above another structure of this formula, one from the Materials Project in space group I-4."]}, "run_times": {"this_property": ["r²SCAN DFPT Γ-point phonons, permittivity and Born charges with their ground state (26 atoms, 36 k-points, further k-points of its own for the field's response): 2.1 min on 16 vCPUs (Intel Xeon)."]}}